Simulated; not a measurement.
{"formula": "CeSi3N5", "space_group": "P2_12_12_1", "property": "a calculation that gave no result", "of": {"calculation": "the dielectric response"}, "method": {"name": "the dielectric response, for the crystal as relaxed in r²SCAN", "program": "dft"}, "notes": ["Perturbation theory here doesn't take r²SCAN with spin. So this calculation moves atoms for the vibrations and the Born charges, and takes the electronic permittivity from HSE06, or failing that from PBEsol. It also repeats the whole in PBEsol, for comparison.", "The remaining notes are on the crystal's structure and ground state.", "r²SCAN leaves the 4f electron of trivalent Ce at the Fermi level, which can make an insulator a metal. A partly filled 4f shell has several states in r²SCAN, and a calculation can end in one that is up to 0.1 eV per atom above the lowest.", "r²SCAN can choose the wrong magnetic order, or give one to a crystal that really has none."], "caution": "The crystal's structure or ground state is in some doubt; see the notes after the results.", "structure": {"cell": {"a": 4.794, "b": 7.836, "c": 11.252}, "sites": [["Ce", "4a", 0.0005, 0.059, 0.1698], ["Si", "4a", 0.0128, 0.1621, 0.8395], ["Si", "4a", 0.018, 0.2933, 0.5832], ["Si", "4a", 0.0213, 0.4674, 0.0412], ["N", "4a", 0.044, 0.342, 0.921], ["N", "4a", 0.1644, 0.2065, 0.7057], ["N", "4a", 0.1699, 0.3902, 0.1678], ["N", "4a", 0.1825, 0.9819, 0.9073], ["N", "4a", 0.2009, 0.6504, 0.9905]], "relaxed_in": "r²SCAN", "starting_structure": "a calculated one from the Materials Project"}, "ground_state": {"method": "r²SCAN", "program": "dft", "energy_above_hull_meV_per_atom": 0, "magnetic_order": "ferromagnetic", "kind_of_order_is_decided_in_this_method": false}, "notes_on_the_results": {"notes": ["The electrons did not reach self-consistency.", "The remaining notes are on the crystal's structure and ground state.", "The magnetic order is undecided, since the lowest states are too close to rank with confidence.", "Beside the open 4f shell of trivalent Ce, the gap in r²SCAN usually opens at the 4f levels, and one of this size was typically a third of HSE06's in our tests."]}, "run_times": {"this_calculation": ["r²SCAN single point with Berry-phase polarisation, 26 runs (36 atoms, 160 k-points, spin-polarised): 6.0 to 33 min each on 16 vCPUs, summing to 7.8 h.", "r²SCAN single point with Berry-phase polarisation, with its SCF unconverged, 26 runs (36 atoms, 160 k-points, spin-polarised): 10 to 32 min each on 16 vCPUs, summing to 8.7 h.", "Together these used 264 vCPU-hours."]}}